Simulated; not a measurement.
{"material": "Al0.75Sc0.25N with Zn on 8.33% of the cation sites and O on 8.33% of the anion sites, stress-free", "wanted": "its permittivity, stiffness and piezoelectric constants", "series": ["Wurtzites with 4 Zn on cation sites and 4 O on anion sites, in a cell of 48 formula units, stress-free: the host changes", "Al0.75Sc0.25N with 4 X on cation sites and 4 O on anion sites, in a cell of 48 formula units, stress-free: the element X changes", "Al0.75Sc0.25N with n Zn on cation sites and n O on anion sites, in a cell of 48 formula units, stress-free: the number n changes"], "method": "Plane-wave PAW DFT in our DFT code, at 0 K, in a neutral periodic cell of 48 formula units, Al32Sc12Zn4N44O4, with a smooth cutoff centred at 570 eV (510 in HSE06). Structures were searched with the learned potential PET-MAD, and relaxed on the forces of r²SCAN+rVV10. The cations are in one fixed quasi-random arrangement. Vacancies and guest anions are on the lowest sites that a search of the stress-free phase found. The cell's a and c are relaxed, and it keeps its hexagonal shape. Values in r²SCAN, PBEsol, LDA and HSE06 are each relaxed again in that functional, on its own lattice. Gaps are between the last filled and the first empty level on four k-points that include Γ, after a search for lower electronic states. Optical permittivities and Born charges are by perturbation theory, on k-points that our DFT code refines. The ions' harmonic response, the stiffness and the Berry phases are by finite differences on the k-point (¼, ¼, ¼), and in HSE06 on those four points.", "definitions": "Permittivities are relative and at fixed strain, stiffnesses are at fixed field, and piezoelectric constants are the proper ones. All are those of one domain, with no part from moving walls, hopping defects or a change of phase. Axis 3 is c, from a cation to the anion that it bonds along c, and the tensors are averaged about it. d33f = e33/C33 and e31f = e31 − e33·C13/C33 are a clamped film's, kt² = e33²/(e33² + ε₀·ε33·C33), and the sound speed is the longitudinal one at open circuit. The effective polar frequency is that at which one vibration with all the Born charges' strength would give the ions' part of the permittivity. The shifts are means along axis 3, for a field or a strain along it, and linearity is tested only there. Coordinations are Hoppe's effective ones.", "known_errors": ["Mean errors of r²SCAN+rVV10 against measurements at room temperature, with marks that were set beforehand: undoped wurtzites' stiffness, 5% on 15 values (mark 10%); undoped wurtzites' piezoelectric constants, 17% on 6 values (mark 20%); undoped wurtzites' static permittivity, 8% on 5 values (mark 15%); AlScN's stiffness, 5% on 14 values (mark 10%) and 8% on 6 changes with doping (mark 50%); AlScN's piezoelectric constants e, 10% on 11 values (mark 20%) and 22% on 2 changes with doping (mark 50%); AlScN's piezoelectric constants d, 13% on 7 values (mark 30%); d33 in wurtzite alloys other than AlScN, 57% on 4 values (mark 30%), which misses; their gain in d33, 37% on 6 changes with doping (mark 50%); AlN alloys' coupling, 36% on 7 values (mark 30%) and 65% on 2 changes with doping (mark 50%), which misses; AlN alloys' sound speed, 6% on 5 values (mark 7%) and 20% on 3 changes with doping (mark 50%); AlN alloys' static permittivity, 19% on 8 values (mark 20%); wurtzites' optical permittivity, 12% on 11 values (mark 10%) and 37% on 5 changes with doping (mark 50%), which misses.", "For AlN and its alloys alone, the sizes were off by these amounts: static permittivity −35 to +15% (9 values); constants e −13 to +24% (14 values); constants d −22 to +28% (9 values); coupling −4 to +94% (7 values); stiffness −16 to +14% (19 values); optical permittivity −6 to −3% (3 values).", "Most alloys' measured values are films' or resonators', and laboratories differ by up to about half, so that error may not all be the method's. Strained films, GaN's piezoelectric constants and hosts other than AlN, GaN and ZnO weren't checked against measurements.", "Against denser k-meshes, in three alloys, the semilocal permittivities, stiffnesses and e33 moved by 0.2% at most, and the shears' e by under 2%.", "In 8 polar cells VASP, along our DFT code's patterns of shifts, differed on average by 12.6% in the ions' part of ε33, 1.2% in e33 and 0.3% in C33.", "In 12 nitride alloys, the standard deviation between two or three quasi-random arrangements was 0 to 8% in e33, 1 to 12% in d33f and 0 to 5% in ε33."], "phases": {"wurtzite": {"static_permittivity_33": {"r²SCAN+rVV10": 12.61, "r²SCAN": 12.63, "PBEsol": 13.47, "LDA": 13.24, "HSE06": 12.55}, "static_permittivity_11": {"r²SCAN+rVV10": 9.22, "r²SCAN": 9.27, "PBEsol": 9.79, "LDA": 9.57, "HSE06": 9.05}, "optical_permittivity_33": {"r²SCAN+rVV10": 4.98, "r²SCAN": 4.96, "PBEsol": 5.45, "LDA": 5.38, "HSE06": 4.75}, "optical_permittivity_11": {"r²SCAN+rVV10": 4.79, "r²SCAN": 4.77, "PBEsol": 5.21, "LDA": 5.15, "HSE06": 4.57}, "e33_C_per_m2": {"r²SCAN+rVV10": 2.34, "r²SCAN": 2.26, "PBEsol": 2.44, "LDA": 2.59, "HSE06": 2.35}, "e31_C_per_m2": {"r²SCAN+rVV10": -0.72, "r²SCAN": -0.69, "PBEsol": -0.73, "LDA": -0.77, "HSE06": -0.71}, "e15_C_per_m2": {"r²SCAN+rVV10": -0.28, "r²SCAN": -0.27, "PBEsol": -0.29, "LDA": -0.3, "HSE06": -0.27}, "d33_pm_per_V": {"r²SCAN+rVV10": 16.8, "r²SCAN": 15.7, "PBEsol": 20.3, "LDA": 21.5, "HSE06": 17.0}, "d31_pm_per_V": {"r²SCAN+rVV10": -6.2, "r²SCAN": -5.8, "PBEsol": -7.5, "LDA": -7.9, "HSE06": -6.2}, "d15_pm_per_V": {"r²SCAN+rVV10": -2.9, "r²SCAN": -2.7, "PBEsol": -3.2, "LDA": -3.2, "HSE06": -2.7}, "d33f_pm_per_V": {"r²SCAN+rVV10": 10.03, "r²SCAN": 9.59, "PBEsol": 11.56, "LDA": 11.9, "HSE06": 10.21}, "e31f_C_per_m2": {"r²SCAN+rVV10": -2.0, "r²SCAN": -1.88, "PBEsol": -2.17, "LDA": -2.35, "HSE06": -1.99}, "thickness_coupling_kt2_percent": {"r²SCAN+rVV10": 17.4, "r²SCAN": 16.2, "PBEsol": 19.2, "LDA": 20.8, "HSE06": 17.8}, "C33_GPa": {"r²SCAN+rVV10": 234, "r²SCAN": 235, "PBEsol": 211, "LDA": 217, "HSE06": 231}, "C11_GPa": {"r²SCAN+rVV10": 313, "r²SCAN": 312, "PBEsol": 295, "LDA": 310, "HSE06": 314}, "C12_GPa": {"r²SCAN+rVV10": 146, "r²SCAN": 142, "PBEsol": 142, "LDA": 152, "HSE06": 144}, "C13_GPa": {"r²SCAN+rVV10": 127, "r²SCAN": 124, "PBEsol": 124, "LDA": 133, "HSE06": 126}, "C44_GPa": {"r²SCAN+rVV10": 97, "r²SCAN": 98, "PBEsol": 90, "LDA": 95, "HSE06": 100}, "sound_speed_along_c_km_per_s": {"r²SCAN+rVV10": 8.88, "r²SCAN": 8.88, "PBEsol": 8.55, "LDA": 8.65, "HSE06": 8.86}, "gap_eV": {"r²SCAN+rVV10": 3.45, "r²SCAN": 3.48, "PBEsol": 3.04, "LDA": 2.98, "HSE06": 4.45}, "lattice_constants_A": {"r²SCAN+rVV10": [3.227, 5.016], "r²SCAN": [3.231, 5.031], "PBEsol": [3.232, 5.011], "LDA": [3.207, 4.959], "HSE06": [3.23, 5.016]}, "what_explains_them_in_r²SCAN+rVV10": {"c_over_a": 1.554, "mean_u": 0.3912, "least_and_most_buckling_of_a_column_A": [0.36, 0.65], "volume_per_cation_site_A3": 22.62, "density_g_per_cm3": 3.586, "by_element": {"Al": {"coordination": 4.0, "bond_A": 1.896, "bader_charge_e": 2.5, "born_charge_11_33_e": [2.6, 2.72], "shift_against_N_pm_per_MV_per_cm": 0.25, "shift_against_N_pm_per_percent_of_strain": 1.05}, "Zn": {"coordination": 3.8, "bond_A": 2.022, "bader_charge_e": 1.11, "born_charge_11_33_e": [1.88, 1.97], "shift_against_N_pm_per_MV_per_cm": 0.41, "shift_against_N_pm_per_percent_of_strain": 1.16}, "Sc": {"coordination": 4.0, "bond_A": 2.067, "bader_charge_e": 1.9, "born_charge_11_33_e": [3.07, 3.3], "shift_against_N_pm_per_MV_per_cm": 0.52, "shift_against_N_pm_per_percent_of_strain": 2.63}, "N": {"coordination": 3.8, "bond_A": 1.93, "bader_charge_e": -2.3, "born_charge_11_33_e": [-2.69, -2.82]}, "O": {"coordination": 3.4, "bond_A": 1.964, "bader_charge_e": -1.51, "born_charge_11_33_e": [-2.37, -2.55], "shift_against_N_pm_per_MV_per_cm": 0.07, "shift_against_N_pm_per_percent_of_strain": 1.01}}, "largest_shear_stress_that_the_held_shape_leaves_GPa": 0.5, "vacancies'_and_guest_anions'_sites": [{"what": "O", "bonded_sites": ["Al", "Sc", "Sc", "Zn"], "nearest_dopant_A": 2.0}, {"what": "O", "bonded_sites": ["Al", "Al", "Zn", "Zn"], "nearest_dopant_A": 2.0}, {"what": "O", "bonded_sites": ["Sc", "Sc", "Sc", "Zn"], "nearest_dopant_A": 2.0}, {"what": "O", "bonded_sites": ["Al", "Sc", "Sc", "Zn"], "nearest_dopant_A": 1.9}], "effective_polar_frequency_11_33_per_cm": [599, 480], "ions'_part_of_the_permittivity_33": {"linear": 7.63, "between fields of ±1 MV/cm": 7.62}, "with_the_ions_clamped": {"e33_C_per_m2": -0.5, "C33_GPa": 380}, "ions'_part_of_e33_C_per_m2": {"linear": 2.85, "between strains of ±0.5%": 2.85}}}}, "changes": {"from": "AlN with Sc on 25% of the cation sites, stress-free", "the wurtzite phase's static permittivity along c": {"r²SCAN+rVV10": 0.64, "r²SCAN": 0.65, "PBEsol": 0.67, "LDA": 0.66, "HSE06": 0.69, "methods_agree_on_the_sign": "yes"}, "the wurtzite phase's e33, in C/m²": {"r²SCAN+rVV10": 0.09, "r²SCAN": 0.09, "PBEsol": 0.08, "LDA": 0.1, "HSE06": 0.08, "methods_agree_on_the_sign": "yes"}, "the wurtzite phase's d33 with its plane clamped, in pm/V": {"r²SCAN+rVV10": 0.97, "r²SCAN": 0.93, "PBEsol": 1.01, "LDA": 1.06, "HSE06": 1.01, "methods_agree_on_the_sign": "yes"}, "the wurtzite phase's thickness coupling kt², in %": {"r²SCAN+rVV10": 1.3, "r²SCAN": 1.2, "PBEsol": 1.2, "LDA": 1.3, "HSE06": 1.2, "methods_agree_on_the_sign": "yes"}, "the wurtzite phase's C33, in GPa": {"r²SCAN+rVV10": -14, "r²SCAN": -16, "PBEsol": -13, "LDA": -13, "HSE06": -15, "methods_agree_on_the_sign": "yes"}}, "r²SCAN+rVV10_structure_of_the_wurtzite_phase": {"cell_A": [[9.681, 0.0, 0.0], [0.0, 11.179, 0.0], [0.0, 0.0, 10.032]], "fractional_positions": {"Al": "0.9995 0.0047 0.9993; 0.1625 0.2526 0.0045; 0.0004 0.1629 0.2518; 0.1629 0.4113 0.2508; 0.9937 0.0013 0.5022; 0.1556 0.2514 0.4998; 0.9961 0.1661 0.7505; 0.0023 0.4984 0.0031; 0.1571 0.9258 0.2585; 0.9946 0.4995 0.5002; 0.1558 0.7536 0.5095; 0.9888 0.6666 0.7446; 0.1594 0.9201 0.7483; 0.3324 0.1733 0.2611; 0.5015 0.4070 0.2631; 0.5112 0.2474 0.5009; 0.3322 0.4962 0.0127; 0.5013 0.7512 0.9990; 0.5077 0.9216 0.2583; 0.5107 0.7518 0.5034; 0.5040 0.9142 0.7460; 0.8401 0.2451 0.0014; 0.6707 0.1608 0.2580; 0.6750 0.9983 0.5043; 0.8363 0.2493 0.5020; 0.6778 0.1634 0.7462; 0.8356 0.7505 0.9963; 0.8369 0.9202 0.2526; 0.6793 0.5028 0.5055; 0.8337 0.7519 0.5029; 0.6747 0.6736 0.7546; 0.8398 0.9162 0.7482", "Zn": "0.1551 0.4068 0.7625; 0.9885 0.6658 0.2622; 0.8292 0.4081 0.7626; 0.6705 0.5025 0.9800", "Sc": "0.1498 0.7507 0.9895; 0.3303 0.0005 0.0061; 0.5056 0.2549 0.9997; 0.3333 0.9962 0.4850; 0.3292 0.1651 0.7385; 0.5077 0.4191 0.7397; 0.3275 0.6749 0.2434; 0.3286 0.4981 0.4816; 0.3347 0.6699 0.7474; 0.6736 0.9953 0.9916; 0.8372 0.4124 0.2326; 0.6698 0.6706 0.2378", "N": "0.0005 0.0025 0.1910; 0.1650 0.2470 0.1967; 0.9980 0.1630 0.4400; 0.1474 0.4111 0.4393; 0.9987 0.0024 0.6906; 0.1491 0.2478 0.6844; 0.0026 0.1673 0.9428; 0.1681 0.4186 0.9583; 0.0171 0.5041 0.1894; 0.9983 0.6654 0.4605; 0.1462 0.9107 0.4431; 0.1508 0.7549 0.7027; 0.9811 0.6530 0.9311; 0.1550 0.9252 0.9360; 0.3322 0.0034 0.2256; 0.5044 0.2460 0.2111; 0.3328 0.1839 0.4523; 0.5185 0.4127 0.4529; 0.3323 0.9829 0.6939; 0.5170 0.2415 0.6892; 0.3233 0.1742 0.9466; 0.4893 0.4277 0.9429; 0.3373 0.4871 0.2129; 0.4978 0.7667 0.1876; 0.3311 0.6849 0.4560; 0.5200 0.9115 0.4450; 0.5150 0.7531 0.6914; 0.3367 0.6613 0.9635; 0.4964 0.9071 0.9335; 0.6688 0.0003 0.2011; 0.8343 0.2322 0.1919; 0.6726 0.1622 0.4468; 0.8354 0.4151 0.4468; 0.6717 0.9971 0.6974; 0.8369 0.2412 0.6884; 0.6823 0.1705 0.9338; 0.8444 0.4089 0.9688; 0.8407 0.7645 0.1834; 0.6712 0.6663 0.4457; 0.8351 0.9159 0.4438; 0.6790 0.5161 0.6926; 0.8332 0.7549 0.6918; 0.6674 0.6792 0.9471; 0.8524 0.9103 0.9359", "O": "0.1623 0.7748 0.1925; 0.0023 0.5127 0.6834; 0.3266 0.4996 0.6836; 0.6485 0.4907 0.2043"}}, "run_times": ["one phase's search with PET-MAD, and its r²SCAN+rVV10 relaxations in our DFT code, 2 runs (96 atoms): 711 to 1,967 s each on 8 vCPUs (Intel Xeon).", "r²SCAN+rVV10 relaxations and responses to fields and strains, for 1 phase, in our DFT code (96 atoms): 517 s on 16 vCPUs (AMD EPYC).", "the phases relaxed again in r²SCAN, in our DFT code, with steps from PET-MAD (96 atoms): 49 s on 8 vCPUs (AMD EPYC).", "r²SCAN relaxations and responses to fields and strains, for 1 phase, in our DFT code (96 atoms): 783 s on 16 vCPUs (AMD EPYC 9755).", "the phases relaxed again in PBEsol, in our DFT code, with steps from PET-MAD (96 atoms): 79 s on 8 vCPUs (Intel Xeon).", "PBEsol relaxations and responses to fields and strains, for 1 phase, in our DFT code (96 atoms): 540 s on 16 vCPUs (AMD EPYC).", "the phases relaxed again in LDA, in our DFT code, with steps from PET-MAD (96 atoms): 34 s on 8 vCPUs (AMD EPYC).", "LDA relaxations and responses to fields and strains, for 1 phase, in our DFT code (96 atoms): 563 s on 16 vCPUs (Intel Xeon).", "HSE06 relaxations and responses to fields and strains, for 1 phase, in our DFT code (96 atoms): 3,449 s on 16 vCPUs (AMD EPYC)."]}